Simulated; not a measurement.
{"formula": "NH4In(C2O4)2·2H2O", "space_group": "P6_222", "property": "spin–orbit splittings at the band edges", "method": {"name": "r²SCAN with spin–orbit coupling", "program": "dft", "known_error": "In our tests on 11 semiconductors with no atom heavier than tellurium, r²SCAN's split-off energies were typically 5% under the measured ones (in Carrier and Wei, arXiv:cond-mat/0403409), while its gaps are usually too narrow, and its spin splittings have had only one test against measurement (Sakano et al., arXiv:1205.3005)."}, "notes": ["The bands, and so the gap, were made self-consistent with spin–orbit coupling, with no atom moved.", "The remaining notes are on the crystal's structure and ground state.", "The gap in r²SCAN+rVV10 is typically 20 to 30% too narrow, by our tests."], "structure": {"cell": {"a": 8.958, "c": 11.408}, "sites": [["N", "3a", 0, 0, 0], ["H", "12k", 0.026, 0.1038, 0.281], ["H", "12k", 0.0997, 0.3585, 0.1787], ["In", "3c", 0.5, 0, 0], ["C", "6j", 0.2103, 0.4206, 0.5], ["C", "6j", 0.3099, 0.6198, 0.5], ["O", "6h", 0.2445, 0, 0.5], ["O", "12k", 0.0772, 0.3454, 0.5614], ["O", "12k", 0.2435, 0.5516, 0.7769]], "relaxed_in": "r²SCAN+rVV10", "starting_structure": "a calculated one from the Materials Project"}, "values": {"r²SCAN_gap_without_the_coupling_eV": 4.03, "r²SCAN_gap_with_the_coupling_eV": 4.03, "valence_top_at": "L", "conduction_bottom_at": "Γ", "valence_spin_splitting_meV": 0, "valence_spin_splitting_coefficient_α_eV_Å": "under 0.05", "conduction_spin_splitting_meV": 0, "conduction_spin_splitting_coefficient_α_eV_Å": "under 0.05"}, "ground_state": {"method": "r²SCAN+rVV10", "program": "dft", "energy_above_hull_meV_per_atom": 42, "magnetic_order": "none"}, "notes_on_the_results": {"notes": ["Without the coupling, neither edge is a threefold level that lies clear of the other bands, so no split-off energy is given.", "Spins at the valence edge: the band's two branches lie within 1 meV of each other. Near L they have no splitting that is linear in k, or one with a coefficient under 0.05 eV Å.", "Spins at the conduction edge: the band's two branches lie within 1 meV of each other. Near Γ they have no splitting that is linear in k, or one with a coefficient under 0.05 eV Å."]}, "run_times": {"this_property": ["r²SCAN single point (72 atoms, 18 k-points): 35 s on 4 vCPUs (AMD EPYC).", "r²SCAN single point (72 atoms, 100 k-points): 25 s on 16 vCPUs (AMD EPYC).", "r²SCAN single point with band energies, 2 runs (72 atoms, 18 k-points): 31 s (bands at 29 k-points) and 34 s (bands at 30 k-points) on 16 vCPUs (AMD EPYC).", "r²SCAN+SOC single point with band energies (72 atoms, 18 k-points, with a search for the band edges over many further k-points): 2.7 min on 16 vCPUs (AMD EPYC).", "Together these used 70 vCPU-minutes."]}}